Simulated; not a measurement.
{"formula": "MgPt7Bi2P2", "space_group": "I4/mmm", "property": "plasma frequency and Fermi velocity", "method": {"name": "r²SCAN", "program": "The DFT code and BoltzTraP2 26.3.1", "known_error": "In our tests on 28 metals, its plasma frequencies missed the measured ones by 13% in the median and were mostly too high, most of all in the magnets Fe and FeSn, at 1.7 and 2.6 times the measured."}, "notes": ["BoltzTraP2 interpolated the bands from 1596 irreducible k-points. The sums over the Fermi surface are at 300 K, without spin–orbit coupling. The plasma frequency is Drude's, unscreened. All electrons are taken to have one mean free path λ, which isn't calculated. Correlations that make electrons heavier are left out."], "structure": {"cell": {"a": 3.941, "c": 29.093}, "sites": [["Mg", "2a", 0, 0, 0], ["Pt", "2b", 0, 0, 0.5], ["Pt", "4e", 0, 0, 0.3074], ["Pt", "8g", 0, 0.5, 0.0703], ["Bi", "4e", 0, 0, 0.2094], ["P", "4e", 0, 0, 0.3862]], "relaxed_in": "r²SCAN", "starting_structure": "a calculated one from the Alexandria database"}, "values": {"plasma_frequency_eV": 4.16, "rms_fermi_velocity_1e5_m_per_s": 5.3, "resistivity_times_mean_free_path_1e-16_ohm_m2": 17.1, "lowest_plasma_frequency_eV": 3.22, "highest_plasma_frequency_eV": 4.56, "resistivity_times_mean_free_path_along_best_axis_1e-16_ohm_m2": 14.4, "resistivity_times_mean_free_path_along_worst_axis_1e-16_ohm_m2": 26.8}, "ground_state": {"method": "r²SCAN", "program": "dft", "energy_above_hull_meV_per_atom": 0, "magnetic_order": "none"}, "notes_on_the_results": {"notes": ["The plasma frequency is 4.56 eV in the ab plane and 3.22 along c, with a root mean square of 4.16. On their own k-mesh, these sums have 0.44 states per eV and atom at the Fermi level.", "The resistivity times λ is 14.4 × 10⁻¹⁶ Ω m² in the ab plane and 26.8 along c, with a harmonic mean of 17.1."]}, "run_times": {"this_property": ["r²SCAN single point with band energies (12 atoms, 200 k-points, bands at 45 k-points): 19 s on 4 vCPUs (AMD EPYC).", "r²SCAN single point with band energies, 9 runs (12 atoms, 200 k-points): from 12 s (bands at 119 k-points) to 33 s (bands at 798 k-points) on 16 vCPUs (AMD EPYC), summing to 3.6 min.", "BoltzTraP2, band interpolation and Boltzmann transport, 5 runs (12 atoms, 10 bands): from 4 s (45 irreducible k-points) to 22 s (1,596 irreducible k-points) on 4 vCPUs (AMD EPYC), summing to 46 s.", "Together these used 62 vCPU-minutes."]}}